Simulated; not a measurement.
{"formula": "SbOF", "space_group": "Pnma", "property": "refractive index and optical absorption", "method": {"name": "r²SCAN+rVV10 by independent particles, moved to HSE06's gap, without excitons, local fields, phonons or spin–orbit coupling", "program": "dft", "known_error": "In our tests on 54 crystals with direct gaps over 1.2 eV, it missed the refractive index measured below the gap by 3% on average, while Abbe numbers were about a quarter too high, and absorption near the edge was often only half the measured."}, "notes": ["Local fields would lower the index and the absorption most for light polarised perpendicular to its layers. In our tests on four layered semiconductors, that index less the one within the layers was 0.2 to 0.6 too high, so a large birefringence may be half the real one, and a small one many times too small or of the wrong sign. If p, d or f levels of Sb form a band edge, spin–orbit coupling mixes them, which can brighten a weak or forbidden transition, though not one that parity forbids, and can shrink the spread between polarisations.", "The remaining notes are on the crystal's structure and ground state.", "A crystal with this formula and space group has been made, but this one began from another, predicted structure, and needn't have the same arrangement of atoms.", "The gap in r²SCAN+rVV10 is typically 20 to 30% too narrow, by our tests."], "caution": "Some of these results are doubtful; see the notes after them.", "values": {"refractive_index_at_long_wavelengths": 2.07, "electronic_permittivity": 4.3, "refractive_index_at_589_nm": 2.13, "refractive_index_at_589_nm_by_polarisation": {"along a": 2.08, "along b": 2.23, "along c": 2.09}, "birefringence_at_long_wavelengths": 0.141, "birefringence_at_589_nm": 0.146, "abbe_number": 25, "onset_of_direct_absorption_at_1_per_μm_eV": 4.32, "onset_above_band_gap_eV": 0.26, "onset_of_direct_absorption_at_10_per_μm_eV": 5.27, "direct_absorption_at_589_nm_per_μm": 0, "efficiency_of_an_ideal_solar_cell_0.5_μm_thick_by_direct_absorption_percent": 0.0}, "structure": {"cell": {"a": 12.062, "b": 3.518, "c": 4.068}, "sites": [["Sb", "4c", 0.1474, 0.25, 0.2885], ["O", "4c", 0.251, 0.25, 0.905], ["F", "4c", 0.4125, 0.25, 0.4847]], "relaxed_in": "r²SCAN+rVV10", "starting_structure": "a calculated one from the Alexandria database"}, "ground_state": {"method": "r²SCAN+rVV10", "program": "dft", "energy_above_hull_meV_per_atom": 57, "magnetic_order": "none"}, "notes_on_the_results": {"notes": ["Every transition is moved up by 0.74 eV, which makes the least direct gap 4.07 eV, as in HSE06. That is also its band gap.", "The transition across r²SCAN+rVV10's least direct gap, at Γ, is weak: its Kane energy 2|p|²/m is 0.28 eV, as a mean over polarisations (0.00 along a, 0.00 along b and 0.84 along c). The first transition at that point whose mean Kane energy is 1 eV or more lies 0.26 eV higher.", "Some polarisation reaches 1 per μm at 4.15 eV, and at 5.34 eV all of them do, a spread of 1.19 eV. By axis, it is first reached at 4.32 eV along a, 5.34 eV along b and 4.15 eV along c.", "Up to 11 eV, the mean ε₂, smoothed by 0.1 eV, has peaks of 8.4 at 6.2 eV, 6.8 at 7.9 eV and 6.3 at 8.7 eV.", "Spin–orbit coupling, which is left out, narrows the least direct gap by 0.06 eV, and may move the onsets by as much.", "The onsets share the error of HSE06's gap. In our tests on crystals other than halides to which it gave 4 to 6 eV, HSE06 missed 14 measured band gaps by 0.4 eV on average, nearly always too narrow, and 28 edges of absorption by as much, either way.", "The remaining notes are on the crystal's structure and ground state.", "The crystal's relaxation moved far from the starting structure.", "The crystal lies 57 meV per atom above another structure of this formula, a measured one (COD 1528321) in space group Pnma too, whose strongest bonds, judged by their lengths, form chains."]}, "run_times": {"this_property": ["HSE06 single point with band energies (12 atoms, 36 k-points, bands at 3 k-points): 13 s on 16 vCPUs (AMD EPYC).", "r²SCAN+rVV10 single point with independent-particle optics (12 atoms, 96 k-points, 94 bands, k·p interpolation between the k-points): 41 s on 4 vCPUs (AMD EPYC).", "r²SCAN+rVV10 single point with independent-particle optics (12 atoms, 96 k-points, 1 k-point for the optics, 20 empty bands): 20 s on 4 vCPUs (AMD EPYC).", "Together these used 7.5 vCPU-minutes."]}}